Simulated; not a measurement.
{"formula": "Zn2SnSiAs4", "space_group": "I-4", "property": "point defect", "of": {"defect": "Si vacancy"}, "method": {"name": "r²SCAN supercell at one k-point, searched from several starting structures in PBEsol, corrected for its size, and set against HSE06's band edges", "program": "VASP 6.6.1, with our DFT code for the band edges and the permittivity, and pydefect 0.10.1 for the correction", "known_error": "This sort of defect wasn't checked systematically, but donors' levels deeper than 0.1 eV were 0.4 eV from measured ones on average, and anion vacancies' 0.6 eV; formation energies were 0.5 eV off for Schottky and Frenkel pairs, nearly all in halides, and a like calculation of neutral oxygen vacancies was 0.8 eV off."}, "notes": ["Charges from +2 to −4 were calculated, in a supercell of 48 atoms whose images lie 10.7 Å apart. There, at one mean-value k-point, away from Γ, VASP relaxed 36 defect structures with PBEsol, and then, with r²SCAN, the best at each charge that the defect held. A relaxation stops, often at its first step in the second functional, once it is predicted to gain under 4 meV more in the first or 8 meV in the second, and that gain is counted. One that runs out of steps may have up to 50 meV left. The size correction (after Kumagai and Oba) uses a static permittivity of 14.0 to 14.2 by axis.", "At a charge of −2 or above, the vacancy's holes can bond the anions around it in many ways. So further starting structures brought those anions together, or moved one towards the empty site. The most promising new structures, if any, were also relaxed in r²SCAN, and count where it finds them clearly lower. A still lower one isn't ruled out."], "caution": "Some of these results are doubtful; see the notes after them.", "structure": {"cell": {"a": 5.733, "c": 11.356}, "sites": [["Zn", "2a", 0, 0, 0], ["Zn", "2c", 0, 0.5, 0.25], ["Sn", "2b", 0, 0, 0.5], ["Si", "2d", 0, 0.5, 0.75], ["As", "8g", 0.2297, 0.2454, 0.8672]], "relaxed_in": "r²SCAN", "starting_structure": "a calculated one from the Open Quantum Materials Database"}, "values": {"host_band_gap_eV": 1.36, "stable_charges": null, "transition_levels": [{"charges": "0/-2", "above_valence_band_eV": null, "below_conduction_band_eV": null}, {"charges": "-2/-3", "above_valence_band_eV": null, "below_conduction_band_eV": null}], "formation_energy_with_fermi_level_at_valence_band_top_eV": {"+2": 1.84, "0": 1.48, "-1": 3.01, "-2": null, "-3": 5.21, "-4": 6.64}, "formation_energy_with_fermi_level_in_mid_gap_eV": 1.48, "growth_for_these_energies": {"favours_the_defect": "most", "chemical_potentials_from_elements_at_0_K_eV": {"Si": -0.45}, "in_equilibrium_with": ["the phases into which the crystal would decompose, in its place", "solid ZnSiAs₂ from the Materials Project", "solid ZnAs₂ from the Materials Project"]}, "opposite_growth": {"chemical_potentials_from_elements_at_0_K_eV": {"Si": -0.07}, "in_equilibrium_with": ["the phases into which the crystal would decompose, in its place", "elemental Sn", "solid ZnSiAs₂ from the Materials Project", "solid ZnSnAs₂ from the Materials Project"], "adds_to_formation_energy_eV": 0.37}, "unpaired_electrons": {"0": 0, "-2": 0, "-3": 1}}, "ground_state": {"method": "r²SCAN", "program": "our DFT code", "energy_above_hull_meV_per_atom": 7, "magnetic_order": "none"}, "notes_on_the_results": {"notes": ["Aligned by the mean electrostatic potential, HSE06's valence-band top lies 0.20 eV below r²SCAN's, and its conduction-band bottom 0.19 eV above r²SCAN's, whose gap is 0.97 eV with the supercell's settings. These values leave out spin–orbit coupling, which narrows the ground state's gap by 0.10 eV. Unless it is said below, a deep level stays put while those edges move, so its depth changes by that edge's shift.", "No positive state was found to be stable in the gap (though the crossing (+1/0) lies only 0.05 eV inside the valence band).", "At a charge of −3, with one unpaired electron and 46% of the atoms' spin on two As, its 4 nearest As (at first 2.37 Å away) move about 0.2 Å inwards. At a charge of 0, one As atom nearby moves 2.2 Å, into the empty site, and then has 3 As at 2.48 Å.", "At a charge of −2 it or the atoms near it can rearrange, but the best such structure that was found misses being stable by 0.16 eV where it comes nearest: one As atom nearby moves 1.4 Å towards the site, and then has 2 As at 2.53 to 2.65 Å, 1 Zn at 2.56 Å and 1 Sn at 3.03 Å.", "These energies put the crystal 7 meV per atom above its competing phases of other formulas, which is within the functional's error, so it is taken as level with them, which narrows the chemical potentials' range or fixes them.", "The following capture's numbers are only for information, and aren't settled, since the energy of one of its two charges isn't. At a charge of −3 the defect can capture a hole from the valence-band top, which frees 1.09 eV. The atoms then move, by 13.6 amu^½ Å in mass-weighted distance, and give 0.14 eV to phonons, so the emission peaks at 0.95 eV. Of that relaxation, 0.12 eV is the correction for the cell's size, mostly for the ions' polarisation beyond it. The motion and its forces are only those within the cell. They relax too little within the cell for the phonons' energy to be told from noise, but by a classical estimate the band is 0.20 eV wide at half its height at 300 K. As it came, that energy is 34 meV, for a Huang–Rhys factor of 4.1, which is only for information. The two states' parabolas cross 1.7 eV up, which is the classical barrier to capture without light. Any error in HSE06's gap passes into these energies. This capture is at the level (−2/−3), 1.09 eV above the valence-band top and 0.27 eV below the conduction-band bottom. That isn't among the levels above, since the state at a charge of −2 misses being stable by 0.16 eV where it comes nearest. In that state, one As atom nearby moves 1.4 Å towards the site, and then has 2 As at 2.53 to 2.65 Å, 1 Zn at 2.56 Å and 1 Sn at 3.03 Å.", "The closed shell at a charge of −2 came out unstable beside a stable open one, from whose structure it wasn't started. So a lower form or spin of it may have been missed, and its energy and levels aren't settled. The closed shell at a charge of −4 didn't come out stable, but may be, since in r²SCAN the size correction and the valence-band top's move to HSE06's come to over two thirds of its level's height.", "These numbers aren't settled, and are only for information. The charges that came out stable are 0 and −3. With the Fermi level at the valence-band top, the formation energy came out at 1.52 eV at a charge of +1 and 4.12 eV at −2. Counted from the valence-band top, the runs put the level (0/−3) at 1.25 eV.", "At a charge of +2, where it isn't stable, the last carriers may be the band's own, which only so small a cell holds near the defect. The size correction reaches 2.8 eV, so the energy at a charge of −3 and −4 is less sure. At a charge of 0 it has in effect become As on Si's site beside a vacancy of As. No barrier to that change was calculated, so a plain vacancy may persist, with other levels. Only the nearest neighbours are listed, so longer bonds may be left out.", "The remaining notes are on the crystal's structure and ground state.", "At its size, the gap in r²SCAN is typically 20 to 40% too narrow, by our tests, and can be under half the real one."]}, "run_times": {"this_property": ["Our DFT code, r²SCAN single point (8 atoms, 4×4×4 k-mesh): 9 s on 4 vCPUs (AMD EPYC).", "Our DFT code, HSE06 single point with band energies (8 atoms, 75 k-points, bands at 3 k-points): 60 s on 16 vCPUs (AMD EPYC).", "Our DFT code, r²SCAN single point with band energies (8 atoms, 5×5×5 k-mesh, bands at 4 k-points): 12 s on 4 vCPUs (AMD EPYC).", "Our DFT code, r²SCAN DFPT Γ-point phonons, permittivity and Born charges with their ground state (8 atoms, 128 k-points, further k-points of its own for the field's response): 63 s on 16 vCPUs (AMD EPYC).", "pydefect, finite-size charge corrections, 38 runs: 2 to 4 s each on 4 vCPUs, summing to 80 s.", "Its runs, timed or not, include those on the perfect crystal, and any on an element, but not those behind its hull of competing phases."]}}